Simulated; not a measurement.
{"formula": "Ca6AuBi5", "space_group": "Cmmm", "property": "plasma frequency and Fermi velocity", "method": {"name": "r²SCAN+rVV10", "program": "The DFT code and BoltzTraP2 26.3.1", "known_error": "In our tests on 28 metals, its plasma frequencies missed the measured ones by 13% in the median and were mostly too high, most of all in the magnets Fe and FeSn, at 1.7 and 2.6 times the measured."}, "notes": ["BoltzTraP2 interpolated the bands from 707 irreducible k-points. The sums over the Fermi surface are at 300 K, without spin–orbit coupling. The plasma frequency is Drude's, unscreened. All electrons are taken to have one mean free path λ, which isn't calculated. Correlations that make electrons heavier are left out."], "structure": {"cell": {"a": 5.589, "b": 16.778, "c": 7.481}, "sites": [["Ca", "4k", 0, 0, 0.2436], ["Ca", "8n", 0, 0.3393, 0.2411], ["Au", "2b", 0.5, 0, 0], ["Bi", "2c", 0.5, 0, 0.5], ["Bi", "4i", 0, 0.1622, 0], ["Bi", "4j", 0, 0.1692, 0.5]], "relaxed_in": "r²SCAN+rVV10", "starting_structure": "a calculated one from the Alexandria database"}, "values": {"plasma_frequency_eV": 4.77, "rms_fermi_velocity_1e5_m_per_s": 7.98, "resistivity_times_mean_free_path_1e-16_ohm_m2": 18.6, "lowest_plasma_frequency_eV": 4.16, "highest_plasma_frequency_eV": 5.64, "resistivity_times_mean_free_path_along_best_axis_1e-16_ohm_m2": 15.2, "resistivity_times_mean_free_path_along_worst_axis_1e-16_ohm_m2": 22.1}, "ground_state": {"method": "r²SCAN+rVV10", "program": "dft", "energy_above_hull_meV_per_atom": 116, "magnetic_order": "none"}, "notes_on_the_results": {"notes": ["The plasma frequency is 5.64 eV along c, 4.38 along a and 4.16 along b, with a root mean square of 4.77. On their own k-mesh, these sums have 0.40 states per eV and atom at the Fermi level.", "The resistivity times λ is 15.2 × 10⁻¹⁶ Ω m² along c, 19.7 along a and 22.1 along b, with a harmonic mean of 18.6."]}, "run_times": {"this_property": ["r²SCAN+rVV10 single point with band energies, 7 runs (12 atoms, 144 k-points): from 19 s to 60 s (both of those: bands at 320 k-points) on 16 vCPUs, summing to 4.5 min.", "BoltzTraP2, band interpolation and Boltzmann transport, 4 runs (12 atoms): from 5 s (4 bands, 50 irreducible k-points) to 10 s (5 bands, 707 irreducible k-points) on 4 vCPUs (AMD EPYC), summing to 28 s.", "Together these used 73 vCPU-minutes."]}}